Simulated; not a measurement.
{"formula": "K2Ti6O13", "space_group": "C2/m", "property": "relaxed structure and ground state", "method": {"name": "vdW-DF2", "program": "VASP 6.6.1", "in_general": "The crystal is relaxed with density functional theory in VASP, a plane-wave PAW code, using vdW-DF2, a nonlocal van der Waals functional, with spin. DFT starts from a learned potential's guess (PET-MAD or PET-OMat) where that lies near the starting structure, and from the starting structure too where the guess goes far. A few collinear magnetic orders are tried wherever a moment survives, and the relaxation keeps the starting symmetry unless such an order lowers it. All this is at 0 K, for perfectly ordered crystals, without zero-point energy, spin–orbit coupling or a Hubbard U. VASP gives the energies, forces and stresses, and our own optimiser moves the atoms and the cell, with the stress corrected for the finite cutoff."}, "structure": {"cell": {"a": 15.95, "b": 3.84, "c": 9.382, "beta": 100.13}, "sites": [["K", "4i", 0.4566, 0, 0.2532], ["Ti", "4i", 0.1145, 0, 0.0942], ["Ti", "4i", 0.17, 0, 0.4374], ["Ti", "4i", 0.2298, 0, 0.7759], ["O", "2a", 0, 0, 0], ["O", "4i", 0.0784, 0, 0.2892], ["O", "4i", 0.1331, 0, 0.6132], ["O", "4i", 0.1644, 0, 0.9123], ["O", "4i", 0.2404, 0, 0.2391], ["O", "4i", 0.2964, 0, 0.5718], ["O", "4i", 0.357, 0, 0.8887]], "relaxed_in": "vdW-DF2", "starting_structure": "a measured one from the Crystallography Open Database", "before_relaxation": {"space_group": "C2/m", "cell": {"a": 15.582, "b": 3.82, "c": 9.112, "beta": 99.76}, "sites": [["K", "4i", 0.454, 0, 0.2474], ["Ti", "4i", 0.1142, 0, 0.098], ["Ti", "4i", 0.1716, 0, 0.4386], ["Ti", "4i", 0.2325, 0, 0.7762], ["O", "2a", 0, 0, 0], ["O", "4i", 0.0764, 0, 0.291], ["O", "4i", 0.133, 0, 0.616], ["O", "4i", 0.1677, 0, 0.917], ["O", "4i", 0.237, 0, 0.237], ["O", "4i", 0.2964, 0, 0.572], ["O", "4i", 0.3591, 0, 0.891]]}}, "values": {"volume_Å3_per_atom": 13.47, "density_g_per_cm3": 3.37, "formation_energy_eV_per_atom": -3.257, "band_gap_eV": 2.68, "least_direct_gap_eV": 2.72, "magnetic_order": "none"}, "measured": ["Measured at an unlisted temperature: a = 15.582 Å, b = 3.820 Å, c = 9.112 Å and β = 99.76° (Cid-Dresdner and Buerger, Zeitschrift für Kristallographie 117, 411, 1962; COD 9008090). The relaxed volume is 5.8% larger. In the measured cell, the relaxed fractional coordinates put every atom within 0.07 Å of its measured place."], "notes_on_the_results": {"notes": ["Relaxed K₂Ti₆O₁₃: space group C2/m, 21 atoms in the primitive cell, 13.47 Å³ per atom, 3.37 g/cm³", "Neighbours: K has 8 O at 2.71 to 3.22 Å [3 more O at 3.43 to 3.51 Å]. Ti1, Ti2 and Ti3 have 6 O at 1.79 to 2.35 Å [TiO₆ octahedron, uneven bonds, angles 77 to 110°]. O1 has 2 Ti at 1.88 Å (180° apart) and 4 K at 3.22 Å. O2 and O3 have 2 Ti at 1.83 to 2.01 Å (111 to 112° apart) and 2 K at 2.71 to 2.82 Å. O4 has 2 Ti at 1.79 and 2.01 Å (168° apart) and 2 K at 2.96 Å. O5 and O6 have 4 Ti at 1.99 to 2.35 Å. O7 has 3 Ti (2 at 1.97 and 1 at 2.12 Å). The shortest Ti–Ti distance is 3.15 Å, K–Ti 3.51 Å and K–K 3.84 Å.", "Formation energy: −3.257 eV per atom, from bcc K (space group Im-3m), hcp Ti (space group P6_3/mmc) and O₂ molecules.", "Magnetism: no moments survive from a start with parallel spins.", "Band gap (vdW-DF2): 2.68 eV, indirect, from the zone-boundary point k = (0.5, 0.5, −0.5) to Γ. The least direct gap is 2.72 eV, at the zone-boundary point k = (0.5, 0.5, 0). Here k is in the reciprocal axes of the conventional cell."]}, "run_times": {"this_calculation": ["VASP, vdW-DF2 single point, 2 runs (21 atoms): 82 s (25 k-points, spin-polarised, light settings) and 3.0 min (80 k-points) on 32 vCPUs.", "The learned potential PET-OMat, finite-difference Hessian to precondition DFT's relaxation (21 atoms): 13 s on 4 vCPUs (Intel Xeon).", "VASP, vdW-DF2 relaxation (21 atoms, 25 k-points, 7 steps): 5.3 min on 32 vCPUs (Intel Xeon).", "VASP, vdW-DF2 single point with band energies (21 atoms, 36 k-points, bands at 159 k-points): 9.8 min on 32 vCPUs (AMD EPYC).", "Together these used 10 vCPU-hours."]}}